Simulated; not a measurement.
{"formula": "K3YAc2O6", "space_group": "C2/m", "property": "relaxed structure and formation energy", "method": {"name": "r²SCAN", "program": "dft", "known_error": "On oxides and halides in our tests, it missed measured formation enthalpies by 0.07 eV per atom and volumes by 1% on average."}, "notes": ["A learned potential took the relaxation's first steps, and DFT finished it. No distortion of lower symmetry was looked for, except any that an order of spins or orbitals brings, so the crystal may be unstable against one.", "The values with spin–orbit coupling rest on a further run, with no atom moved. All the others leave it out.", "The hull is built from a list of measured and predicted phases of these elements, in the same method. Most of those were relaxed by a learned potential and then loosely by DFT, which in a few left the potential's cell as it was.", "In our tests the cohesive energies of 22 transition metals missed by 0.4 eV per atom on average, and a compound carries its elements' errors in proportion.", "A label such as K1 counts that element's sites, in the structure's order.", "The formation energy is relative to bcc K, hcp Y (ferromagnetic in r²SCAN, unlike the real metal; the moments lower that metal by about 40 meV per Y atom), fcc Ac and O₂ molecules.", "Our list of phases has no other structure of this formula, so none was compared.", "Actinium has no stable isotope, so this crystal is radioactive.", "The gap in r²SCAN is typically 20 to 30% too narrow, by our tests.", "With spin–orbit coupling a gap in r²SCAN is usually too narrow, so it needn't be nearer the real one than the gap without."], "structure": {"cell": {"a": 6.438, "b": 11.169, "c": 6.601, "beta": 108.82}, "sites": [["K", "2a", 0, 0, 0], ["K", "4g", 0, 0.3414, 0], ["Y", "2d", 0, 0.5, 0.5], ["Ac", "4h", 0, 0.1671, 0.5], ["O", "4i", 0.2528, 0, 0.692], ["O", "8j", 0.2191, 0.345, 0.6938]], "relaxed_in": "r²SCAN", "before_relaxation": {"source": "a calculated one from the Alexandria database", "space_group": "C2/m", "cell": {"a": 6.475, "b": 11.231, "c": 6.686, "beta": 108.68}, "sites": [["K", "2a", 0, 0, 0], ["K", "4g", 0, 0.341, 0], ["Y", "2d", 0, 0.5, 0.5], ["Ac", "4h", 0, 0.167, 0.5], ["O", "4i", 0.2506, 0, 0.6908], ["O", "8j", 0.2196, 0.344, 0.692]]}}, "values": {"formation_energy_eV_per_atom": -2.837, "energy_above_hull_meV_per_atom": 18, "cohesive_energy_eV_per_atom": 5.4, "band_gap_eV": 3.9, "gap_is_direct": true, "least_direct_gap_eV": 3.9, "density_g_per_cm3": 5.59, "volume_Å3_per_atom": 18.72, "magnetic_order": "none", "formation_energy_with_spin_orbit_eV_per_atom": -2.837, "band_gap_with_spin_orbit_eV": 3.71, "least_direct_gap_with_spin_orbit_eV": 3.77, "dimensions_of_bonding": 3, "is_polar": false, "nearest_neighbours_Å": {"Y–O": 2.33, "Ac–O": 2.53, "K–O": 2.78}, "neighbours": {"K1": "6 O (4 at 2.83 and 2 at 2.99 Å) [KO₆ octahedron, angles 76 to 104°]", "K2": "6 O (2 at 2.78, 2 at 2.81 and 2 at 3.05 Å) [KO₆ octahedron, angles 77 to 102°]", "Y": "6 O (2 at 2.33 and 4 at 2.34 Å) [YO₆ octahedron, angles 84 to 96°]", "Ac": "6 O at 2.53 Å [AcO₆ octahedron, angles 76 to 99°]", "O1": "1 Y at 2.33 Å, 2 Ac at 2.53 Å and 3 K (2 at 2.78 and 1 at 2.99 Å)", "O2": "1 Y at 2.34 Å, 2 Ac at 2.53 Å and 3 K (1 at 2.81, 1 at 2.83 and 1 at 3.05 Å)"}, "shortest_distances_of_other_pairs_Å": {"K–K": 3.54, "Ac–Ac": 3.71, "Y–Ac": 3.72, "K–Y": 3.75, "K–Ac": 3.79}, "lowest_mixture_of_other_formulas": [{"formula": "KAcO2", "space_group": "R-3m", "share_of_atoms": 0.667, "formation_energy_eV_per_atom": -2.775, "structure_is_by_analogy": true}, {"formula": "KYO2", "space_group": "R-3m", "share_of_atoms": 0.333, "formation_energy_eV_per_atom": -3.015, "structure_is_from": "the Materials Project"}], "energy_above_that_mixture_meV_per_atom": 18}, "notes_on_the_results": {"notes": ["Through its 6 O, Y shares edges with 6 Ac. Through its 6 O, Ac shares edges with 3 Y and 3 Ac. That count leaves out K.", "No moments survive from a start with parallel spins.", "The band gap is direct, at Γ."]}, "run_times": {"relaxation_and_ground_state": ["The learned potential PET-MAD, first guess at the structure, which DFT may not use (12 atoms): 8 s on 4 vCPUs (AMD EPYC).", "r²SCAN single point, 3 runs (12 atoms): from 15 s (3×3×3 k-mesh) to 58 s (36 k-points, spin-polarised) on 4 vCPUs (Intel Xeon), summing to 1.8 min.", "r²SCAN relaxation (12 atoms, 36 k-points, 7 steps): 2.2 min on 4 vCPUs (Intel Xeon).", "r²SCAN single point with band energies (12 atoms, 36 k-points, bands at 118 k-points): 13 s on 16 vCPUs (Intel Xeon).", "r²SCAN single point with band energies (12 atoms, 36 k-points, bands at 45 k-points): 29 s on 4 vCPUs (Intel Xeon).", "r²SCAN+SOC single point with band energies, 2 runs (12 atoms, 3×3×3 k-mesh): 18 s (bands at 9 k-points) and 2.3 min (with a search for the band edges over many further k-points) on 16 vCPUs (Intel Xeon).", "Together these used 64 vCPU-minutes."]}}